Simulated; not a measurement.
{"formula": "K3AgTe4", "space_group": "Immm", "property": "electric field gradients and quadrupole couplings", "method": {"name": "r²SCAN+rVV10", "program": "dft", "known_error": "In our tests on 74 crystals, 83 quadrupole couplings of various elements lay typically 10% from the measured ones, and within 25% four times in five, though small ones can be far off."}, "notes": ["The gradients are for atoms at rest. Vzz is the tensor's principal value of largest size. A coupling is the size of eQVzz/h, for the isotope's tabulated quadrupole moment Q (Stone, IAEA, INDC(NDS)-0833, 2021). A site's number counts its element's sites in the structure's order.", "Spin–orbit coupling is left out, which can move the gradients at and beside Te. In our tests it moved some heavy elements' by next to nothing, and Bi's in Bi₂Se₃ by over half."], "caution": "Some of these results are doubtful; see the notes after them.", "values": {"sites": {"K1": {"Vzz_1e21_V_per_m2": 0.62, "asymmetry": 0.7, "Vzz_axis": "along b", "isotope": "39K", "quadrupole_coupling_size_MHz": 0.906, "highest_NQR_line_MHz": 0.489}, "K2": {"Vzz_1e21_V_per_m2": -0.6, "asymmetry": 0.03, "Vzz_axis": "along a", "isotope": "39K", "quadrupole_coupling_size_MHz": 0.882, "highest_NQR_line_MHz": 0.441}, "Ag": {"Vzz_1e21_V_per_m2": 10.3, "asymmetry": 0.25}, "Te": {"Vzz_1e21_V_per_m2": 61.0, "asymmetry": 0.72}}}, "structure": {"cell": {"a": 5.326, "b": 6.359, "c": 18.198}, "sites": [["K", "2a", 0, 0, 0], ["K", "4j", 0.5, 0, 0.2987], ["Ag", "2c", 0.5, 0.5, 0], ["Te", "8l", 0, 0.2622, 0.3799]], "relaxed_in": "r²SCAN+rVV10", "starting_structure": "a calculated one from the Alexandria database"}, "ground_state": {"method": "r²SCAN+rVV10", "program": "dft", "energy_above_hull_meV_per_atom": 96, "magnetic_order": "none"}, "notes_on_the_results": {"notes": ["At Ag and Te, a coarser mesh of k-points may change the gradient by up to a quarter, or by 0.04 × 10²¹ V/m² where it is small."]}, "run_times": {"this_property": ["r²SCAN+rVV10 single point with electric field gradients, 2 runs (8 atoms): 13 s (640 k-points) and 37 s (1,536 k-points) on 16 vCPUs (Intel Xeon)."]}}